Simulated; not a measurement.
{"formula": "PdPaBr6", "space_group": "C2/m", "property": "magnetic ground state among collinear orders", "method": {"name": "r²SCAN+rVV10", "program": "dft", "known_error": "On insulators without a U in our tests, it told rightly whether a magnet has a net moment or is an antiferromagnet in 124 of 135, missed measured ordered moments by 0.4 μB on average, and gave an order to 9 of 22 that really have none. Its competing phases and elements may have used any of our builds. Put on one zero, their energies agreed within 0.13 meV per atom in nine of ten, but about one magnetic run in fifty ended in another state."}, "notes": ["The moments are spins alone, and a site's is that within a sphere whose radius is about 0.4 of its atom's shortest bond.", "A label such as Br2 counts that element's sites, in the structure's order.", "The values with spin–orbit coupling rest on a further run, with no atom moved and the spins started along c. All the others leave it out.", "Few compounds of Pa have been made, so a missing competing phase is likelier than usual.", "Without a U, the gap in r²SCAN+rVV10 of a compound with moments on an open d shell can be several times too narrow."], "caution": "Some of these results are doubtful; see the notes after them.", "values": {"magnetic_order": "antiferromagnetic", "kind_of_order_is_decided_in_this_method": true, "net_moment_μB_per_formula_unit": 0.0, "site_moments_μB": {"Pd": [0.56, -0.56], "Br2": [0.05, -0.05]}, "with_spin_orbit": {"sizes_of_spin_moments_μB": {"Pd": 0.56}}, "without_it_on_the_same_k_points": {"sizes_of_spin_moments_μB": {"Pd": 0.56}}, "list_of_orders": [{"order": "the ground state's order (spins opposed in none of the Pd–Pd pairs at 6.73 Å, none at 6.89 Å and all at 6.91 Å)", "energy_meV_per_magnetic_atom": -40}, {"order": "spins opposed in half of the Pd–Pd pairs at 6.73 Å, all at 6.89 Å and none at 6.91 Å", "energy_meV_per_magnetic_atom": -39}, {"order": "spins opposed in all of the Pd–Pd pairs at 6.73 Å, none at 6.89 Å and all at 6.91 Å", "energy_meV_per_magnetic_atom": -39}, {"order": "spins opposed in half of the Pd–Pd pairs at 6.73 Å, all at 6.89 Å and all at 6.91 Å", "energy_meV_per_magnetic_atom": -0.8}, {"order": "parallel spins", "energy_meV_per_magnetic_atom": 0}]}, "structure": {"cell": {"a": 6.894, "b": 11.561, "c": 7.329, "beta": 121.89}, "sites": [["Pd", "2a", 0, 0, 0], ["Pa", "2c", 0, 0, 0.5], ["Br", "4i", 0.4566, 0, 0.7287], ["Br", "8j", -0.0019, 0.1684, 0.7621]], "relaxed_in": "r²SCAN+rVV10", "starting_structure": "a calculated one from the Alexandria database"}, "ground_state": {"method": "r²SCAN+rVV10", "program": "dft", "energy_above_hull_meV_per_atom": 27}, "notes_on_the_results": {"notes": ["By their coarse meshes of k-points, the list's energies can be several meV off.", "The crystal's relaxation moved far from the starting structure.", "Spins are parallel out to 6.89 Å, and opposed in all of the Pd–Pd pairs at 6.92 Å and in all at 7.33 Å. The spins form alternating (001) layers, 6.2 Å apart.", "This is the lowest state found from 11 collinear starts. The list's distances and energies, per Pd, are from rougher runs with fewer k-points, on the structure relaxed from parallel spins. With the two compared states relaxed and with the full k-points, this state lies 41 meV per Pd below parallel spins. The list leaves out further states, from −0.4 up."]}}